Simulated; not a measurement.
{"fragment": "cyclo[C(CHCH)CH(O)CHCHCHCH]", "formula": "C8H7O", "face": "Ru(10-15)", "about": "Part of a network of reactions for the thermal atomic layer deposition of Ru on itself. The slab was cut from the crystal at rev-vdW-DF2's lattice (a = 2.711, c = 4.276 Å), and is 7.2 Å thick, with its lowest 50% of atoms held. It has narrow (0001) terraces, between steps of both close-packed sorts. In rev-vdW-DF2's tests of this slab with Cl, CO and an adatom, a finer k-mesh than the energies' moved an energy of adsorption by up to 0.01 eV (0.6%), a wider cell (where the site was the same) by 0.01 eV (0.6%), and more held layers by 0.13 eV (7.0%), where the percentages are of those energies' mean size.", "method": "Plane-wave PAW DFT. rev-vdW-DF2 made the structures and vibrations, from starts that learned potentials proposed, and r²SCAN+rVV10, optB88-vdW and RPBE are single points on those structures. optB88-vdW is close kin to rev-vdW-DF2, so their agreement shows little, and RPBE has no dispersion, so it binds large fragments too weakly. A star marks what is adsorbed. Each fragment is alone in its cell on a clean face, where a film that grows is crowded and rough. Energies are electronic, with no zero-point energy unless they say so. The slab is Ru80, with its lowest 40 atoms held, in a cell of 1.35 nm² by 25 Å, with a dipole correction. Its k-mesh is 2×2 shifted for structures and 3×3 for energies, which are extrapolated from a Gaussian smearing of 0.2 eV. Each energy had a search for lower electronic states. rev-vdW-DF2's also tested for a magnet, and the other methods have spin only where it found one. Free molecules and solids were relaxed in rev-vdW-DF2 too, in cells and meshes of their own, and each method has one cutoff for them and the slab. Atoms count as bonded within 1.22 times the sum of their covalent radii plus 0.1 Å, and hollows of different stacking aren't told apart. Wavenumbers are with the slab held still, so by the reduced mass the stretch of a bond to one of its atoms is too low, by up to about half where that atom is much the lighter.", "search": "The learned potential PET-MAD relaxed 112 starts, which were made by docking it at random sites. It then tried 96 changes to the lowest. Another learned potential relaxed 144 more starts. DFT relaxed 5 of the proposed structures.", "known_errors": ["Against 9 binding energies of H, O and small molecules on Ru, Rh and Ir, derived from measurements, the mean absolute error was 0.33 eV (29% of the mean size) in rev-vdW-DF2, 0.49 (43%) in r²SCAN+rVV10, 0.33 (29%) in optB88-vdW and 0.29 (25%) in RPBE. In rev-vdW-DF2, all of them were too strong. RPBE's error is mostly that of NH₃ and two alkanes, which it binds too weakly or not at all. In rev-vdW-DF2, 7 differences between them of over 0.2 eV (0.61 on average) were 25% off, and 100% had the right sign. So rev-vdW-DF2 missed our pass mark (0.2 eV and 25%, with differences under 50% off and 85% right in sign). Trends between faces are barely tested. No measured case had a halogen, a precursor or a large ligand, or was on Mo or a compound.", "A random 75 early fragments were searched again, about three times as hard and from another seed. In rev-vdW-DF2 that found a state over 0.1 eV lower (3% of a mean formation energy) in 6 of them, by at most 0.8 eV. The larger ones among them had had about 50 to 65 starts on PET-MAD, where later ones have 112."], "first_starts_that_became_something_else_on_PET-MAD": {"cyclo[C(CHCH)C(O)CHCHCHCH]* + H*": 10, "cyclo[C(CHCH)CCHCHCHCH(O)]* + H*": 5, "CHCHCCHCHCHCHCHO*": 3, "cyclo[C(CHCH)CH(O)CHCCHCH]* + H*": 2, "others": 21}, "formation_energy_eV": {"reaction": "8 CH4(g) + H2O(g) → cyclo[C(CHCH)CH(O)CHCHCHCH]* + 13.5 H2(g)", "rev-vdW-DF2": 6.32, "r²SCAN+rVV10": 7.12, "optB88-vdW": 6.58, "RPBE": 9.93, "range": "3.61 eV, 48% of their mean size (0.80 eV without RPBE)", "signs": "agree"}, "in_rev-vdW-DF2": {"bonded": "C to 4 Ru; H to 2 Ru; C to 1 Ru (×5); C to 2 Ru; O to 1 Ru", "bonds_to_the_slab_Å": {"C1–Ru(s)": [2.15, 2.17, 2.37, 2.42], "H2–Ru(s)": [1.97, 1.99], "C3–Ru(s)": [2.22], "C5–Ru(s)": [2.25], "C6–Ru(s)": [2.21], "C8–Ru(s)": [2.39], "C10–Ru(s)": [2.41, 2.42], "C12–Ru(s)": [2.09], "O16–Ru(s)": [1.97]}, "own_bonds_Å": {"C1–H2": 1.24, "C1–C3": 1.48, "C3–C5": 1.43, "C5–C6": 1.47, "C6–C8": 1.43, "C8–C10": 1.45, "C10–C12": 1.45, "C5–C14": 1.54, "C12–C14": 1.52, "C14–O16": 1.42}, "bader_charge_e": -1.38, "bader_charges_e": {"C1": -0.46, "C3": -0.09, "C5": -0.1, "C6": -0.11, "C8": -0.11, "C10": -0.17, "C12": -0.14, "C14": 0.55, "O16": -0.96}, "work_function_eV": {"clean": 4.87, "with_it": 4.51}, "d_band_centre_of_the_bonded_atoms_when_clean_eV": -1.43, "largest_move_of_a_slab_atom_Å": 0.19, "wavenumbers_cm-1": "110 119 160 259 287 333 341 362 401 433 450 466 480 511 539 563 597 663 738 763 775 793 840 853 907 929 952 981 1039 1064 1087 1119 1150 1202 1235 1249 1294 1318 1345 1375 1406 1584 2803 2963 2995 3011 3025 3077", "poses_and_their_eV_above_it_on_the_structures_mesh": [["C to 4 Ru; H to 2 Ru; C to 1 Ru (×5); C to 2 Ru; O to 1 Ru", 0.0], ["C to 3 Ru; C to 1 Ru (×4); C to 2 Ru (×2); H to 1 Ru; O to 2 Ru", 0.17], ["C to 2 Ru; C to 1 Ru (×6); O to 1 Ru", 0.17], ["C to 2 Ru; C to 1 Ru (×5); O to 2 Ru", 0.24], ["C to 2 Ru (×2); C to 1 Ru (×5); O to 2 Ru", 0.32]], "structure_Å": "C1 0.00 0.00 0.18; H2 0.98 0.08 0.94; C3 -1.23 0.15 1.00; H4 -1.40 1.12 1.48; C5 -2.09 -0.92 1.37; C6 -1.62 -2.31 1.32; H7 -0.54 -2.48 1.40; C8 -2.48 -3.40 1.65; H9 -2.04 -4.34 1.96; C10 -3.89 -3.14 1.92; H11 -4.48 -3.93 2.41; C12 -4.34 -1.77 2.03; H13 -5.29 -1.61 2.55; C14 -3.35 -0.63 2.22; H15 -3.04 -0.53 3.29; O16 -3.99 0.59 1.88; Ru(s) -0.45 1.28 -1.50; Ru(s) -0.16 -1.41 -1.47; Ru(s) 1.80 1.51 -0.14; Ru(s) 2.10 -1.17 -0.13; Ru(s) -2.56 -0.29 -0.73; Ru(s) -2.24 -3.00 -0.69; Ru(s) -4.67 -1.94 -0.02; Ru(s) -4.22 -4.59 0.03; Ru(s) -4.77 0.80 0.08"}, "run_times": ["a search for a fragment's poses with the learned potential PET-MAD (96 atoms): 944 s on 16 vCPUs (Intel Xeon).", "relaxations with a learned potential, and not DFT (96 atoms): 30 s on one shared H100.", "rev-vdW-DF2 relaxation of a slab, 6 runs (80 to 96 atoms): 45 to 347 s each on 16 vCPUs (AMD EPYC, Intel Xeon).", "rev-vdW-DF2 single point on a slab, with a search for lower electronic states, 3 runs (80 to 96 atoms): 31 to 996 s each on 16 vCPUs (AMD EPYC, Intel Xeon).", "r²SCAN+rVV10 single point on a slab, with a search for lower electronic states, 2 runs (80 to 96 atoms): 170 to 216 s each on 16 vCPUs (AMD EPYC).", "optB88-vdW single point on a slab, with a search for lower electronic states, 2 runs (80 to 96 atoms): 45 to 78 s each on 16 vCPUs (AMD EPYC).", "RPBE single point on a slab, with a search for lower electronic states, 2 runs (80 to 96 atoms): 39 to 57 s each on 16 vCPUs (AMD EPYC).", "rev-vdW-DF2 force constants of an adsorbate by finite differences in the DFT code, 3 runs (96 atoms): 722 to 1,847 s each on 16 vCPUs (AMD EPYC, Intel Xeon)."]}